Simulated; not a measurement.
{"formula": "La3CrTi3O12", "space_group": "P1", "property": "magnetic ground state among collinear orders", "method": {"name": "r²SCAN+U (U = 1 eV on Cr and 1.4 eV on Ti)", "program": "dft", "known_error": "On oxides and halides with a U in our tests, it told rightly whether a magnet has a net moment or is an antiferromagnet in 158 of 184, missed measured ordered moments by 0.3 μB on average, and gave an order to 10 of 11 that really have none. Its competing phases and elements may have used any of our builds. Put on one zero, their energies agreed within 0.13 meV per atom in nine of ten, but about one magnetic run in fifty ended in another state."}, "notes": ["The moments are spins alone, and a site's is that within a sphere whose radius is about 0.4 of its atom's shortest bond.", "In our tests on oxides, the gap in r²SCAN with a U missed measured ones by 0.5 eV on average, and was about as often too wide as too narrow."], "caution": "Some of these results are doubtful; see the notes after them.", "structure": {"cell": {"a": 5.502, "b": 5.474, "c": 7.769, "alpha": 90, "beta": 89.83, "gamma": 89.94}, "sites": [["La", "1a", 0, 0, 0], ["La", "1a", 0.0052, 0.9976, 0.5116], ["La", "1a", 0.4977, 0.4998, 0.9899], ["Cr", "1a", 0.9957, 0.4991, 0.7484], ["Ti", "1a", 0.4949, 0.9996, 0.7419], ["Ti", "1a", 0.4971, 0.9995, 0.2584], ["Ti", "1a", 0.9939, 0.4992, 0.2667], ["O", "1a", 0.0569, 0.4964, 0.0001], ["O", "1a", 0.2234, 0.2322, 0.2702], ["O", "1a", 0.2366, 0.2357, 0.7311], ["O", "1a", 0.2265, 0.7627, 0.2674], ["O", "1a", 0.2374, 0.7619, 0.7335], ["O", "1a", 0.4422, 1.0016, 0.0007], ["O", "1a", 0.5563, 0.9977, 0.4979], ["O", "1a", 0.739, 0.2475, 0.2095], ["O", "1a", 0.7485, 0.2419, 0.7867], ["O", "1a", 0.7409, 0.7526, 0.2082], ["O", "1a", 0.7489, 0.7568, 0.7884], ["O", "1a", 0.9465, 0.5023, 0.4976]], "relaxed_in": "r²SCAN+U (U = 1 eV on Cr and 1.4 eV on Ti)", "starting_structure": "a calculated one from the Materials Project"}, "values": {"magnetic_order": "antiferromagnetic", "kind_of_order_is_decided_in_this_method": true, "net_moment_μB_per_formula_unit": 0.0, "site_moments_μB": {"Cr": [2.35, -2.35]}, "list_of_orders": [{"order": "the ground state's order (spins opposed in all of the Cr–Cr pairs at 5.48 Å, all at 5.50 Å and all at 7.77 Å)", "energy_meV_per_magnetic_atom": -9.0}, {"order": "spins opposed in all of the Cr–Cr pairs at 5.48 Å, all at 5.50 Å and none at 7.77 Å", "energy_meV_per_magnetic_atom": -8.2}, {"order": "spins opposed in all of the Cr–Cr pairs at 5.48 Å, none at 5.50 Å and all at 7.77 Å", "energy_meV_per_magnetic_atom": -6.2}, {"order": "spins opposed in all of the Cr–Cr pairs at 5.48 Å, none at 5.50 Å and none at 7.77 Å", "energy_meV_per_magnetic_atom": -5.7}, {"order": "parallel spins", "energy_meV_per_magnetic_atom": 0}]}, "ground_state": {"method": "r²SCAN+U", "program": "dft", "energy_above_hull_meV_per_atom": 38}, "notes_on_the_results": {"notes": ["By their coarse meshes of k-points, the list's energies can be several meV off.", "The crystal's structure is within 0.1 Å of space group Pm.", "Spins are opposed in all of the Cr–Cr pairs at 5.47 Å and in all at 5.50 Å. The spins form alternating (111) layers, 3.5 Å apart.", "This is the lowest state found from nine collinear starts. The list's distances and energies, per Cr, are from rougher runs with fewer k-points, on the structure relaxed from parallel spins. With the two compared states relaxed and with the full k-points, this state lies 9.0 meV per Cr below parallel spins. The list leaves out further states, from −3.7 up."]}}